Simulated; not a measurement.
{"formula": "InPa2Se6", "space_group": "C2/m", "property": "magnetic ground state among collinear orders", "method": {"name": "r²SCAN+rVV10", "program": "dft", "known_error": "On compounds of Ce, Yb and the actinides in our tests, it told rightly whether a magnet has a net moment or is an antiferromagnet in 29 of 41, and gave moments to 30 of 43 that have no magnetic order. Its competing phases and elements may have used any of our builds. Put on one zero, their energies agreed within 0.13 meV per atom in nine of ten, but about one magnetic run in fifty ended in another state."}, "notes": ["The moments are spins alone, and a site's is that within a sphere whose radius is about 0.4 of its atom's shortest bond.", "A label such as Se3 counts that element's sites, in the structure's order.", "The values with spin–orbit coupling rest on a further run, with no atom moved and the spins started along c. All the others leave it out.", "Few compounds of Pa have been made, so a missing competing phase is likelier than usual.", "A partly filled 5f shell has several states in r²SCAN, and a calculation can end in one that is up to 0.1 eV per atom above the lowest, with another gap and another ranking of the magnetic orders.", "The moments on protactinium are the spins alone, without the orbital moment, which opposes the spin and is usually as large or larger. The real moments on protactinium, and their order, may be quite different, or they may vanish.", "r²SCAN puts the filled 5f levels of protactinium too high and the empty ones too low, which can close a gap.", "r²SCAN+rVV10 can give a metal moments that are too large, or that the real one lacks, and can choose the wrong order."], "caution": "Some of these results are doubtful; see the notes after them.", "structure": {"cell": {"a": 12.789, "b": 3.973, "c": 8.909, "beta": 91.1}, "sites": [["In", "2a", 0, 0, 0], ["Pa", "4i", 0.2593, 0, 0.272], ["Se", "4i", 0.0783, 0, 0.7309], ["Se", "4i", 0.345, 0, 0.9442], ["Se", "4i", 0.3536, 0, 0.5705]], "relaxed_in": "r²SCAN+rVV10", "starting_structure": "a calculated one from the Alexandria database"}, "values": {"magnetic_order": "antiferromagnetic", "kind_of_order_is_decided_in_this_method": false, "net_moment_μB_per_formula_unit": 0.0, "site_moments_μB": {"Pa": [0.47, -0.47], "Se3": [0.03, -0.03]}, "with_spin_orbit": {"sizes_of_spin_moments_μB": {"Pa": 0.39}}, "without_it_on_the_same_k_points": {"sizes_of_spin_moments_μB": {"Pa": 0.47}}, "list_of_orders": [{"order": "the ground state's order (spins opposed in none of the Pa–Pa pairs at 3.97 Å, none at 4.53 Å, all at 5.24 Å and none at 6.70 Å)", "energy_meV_per_magnetic_atom": -0.5}, {"order": "parallel spins", "energy_meV_per_magnetic_atom": 0}, {"order": "spins opposed in none of the Pa–Pa pairs at 3.97 Å, all at 4.53 Å, all at 5.24 Å and none at 6.70 Å", "energy_meV_per_magnetic_atom": 0.5}, {"order": "spins opposed in none of the Pa–Pa pairs at 3.97 Å, all at 4.53 Å, none at 5.24 Å and none at 6.70 Å", "energy_meV_per_magnetic_atom": 1.0}, {"order": "spins opposed in all of the Pa–Pa pairs at 3.97 Å, half at 4.53 Å, half at 5.24 Å and half at 6.70 Å (0.3 μB on Pa)", "energy_meV_per_magnetic_atom": 65}]}, "ground_state": {"method": "r²SCAN+rVV10", "program": "dft", "energy_above_hull_meV_per_atom": 7}, "notes_on_the_results": {"notes": ["By their coarse meshes of k-points, the list's energies can be several meV off.", "The magnetic order is undecided, since the lowest states are too close to rank with confidence. One of them has a net moment of 1.0 μB per formula unit, and the values are for another. Spins are parallel out to 4.53 Å, and opposed in all of the Pa–Pa pairs at 5.24 Å and in none at 6.70 Å. The spins form (001) layers 4.1 to 4.8 Å apart, two up and two down.", "This is the lowest state found from 12 collinear starts. The list's distances and energies, per Pa, are from rougher runs with fewer k-points, on the structure relaxed from parallel spins. With the full k-points, and relaxed only where that promised a gain, this state lies 0.5 meV per Pa below parallel spins. Relaxing this order promised next to no gain, so its structure is the one to which the parallel start relaxed. The list leaves out further states, from +1.0 up.", "Spin–orbit coupling takes the ground state's density of states at the Fermi level from 0.29 to 0.41 per eV per atom."]}}